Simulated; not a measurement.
{"material": "Al₀.₈₇₅Ga₀.₁₂₅N/AlN on Al₀.₈₁₂₅Ga₀.₁₈₇₅N(10−10)", "family": "junctions of wurtzite nitrides and oxides", "design": {"substrate": "Al0.8125Ga0.1875N", "face": "10-10", "first": "Al0.875Ga0.125N", "second": "AlN"}, "junction": "Al₀.₈₇₅Ga₀.₁₂₅N/AlN on Al₀.₈₁₂₅Ga₀.₁₈₇₅N(10−10)", "substrate": "Al0.8125Ga0.1875N", "face": "10-10", "method": "VASP. Each layer is strained to the substrate's lattice and relaxed in r²SCAN+rVV10. Its band edges are HSE06's, plus the shift that spin–orbit coupling gives the valence edge in r²SCAN. A superlattice of the two, relaxed in r²SCAN, lines them up. An alloy's conduction edge is the centre of its lowest unfolded valley.", "check_against_measurements": {"summary": "Against ten measured wurtzite junctions, all with GaN or ZnO as one side, changes in the barrier for holes were worse than predicting none. That comes from ScAlN on GaN, which missed a second-hand value (Jin et al., 2020, as quoted by Lonergan et al., 2026) by 0.79 eV. Our DFT code gives the same barrier within 0.01, and the cause is unchecked. Scandium was left out of these rules after that was seen. The other nine missed by 0.07 on average, where their measured barriers average only 0.11 and none is over 0.25, so they miss the bar too. Of four barriers for electrons, two came out at about half the measured value, and one at over twice it. Larger barriers are unchecked, and the gaps weren't scored.", "properties": {"barrier for electrons": {"bar": "missed, with only four measured junctions against the six needed, which were 0.18 eV off on barriers that average 0.33", "least_change_taken_as_resolved": "0.35 eV"}, "barrier for holes": {"bar": "missed, with an error in a change of 0.25 eV, or 0.09 without one junction with scandium, where predicting no change has 0.17 and the bar is half of that", "least_change_taken_as_resolved": "0.35 eV"}}, "failed": {"barrier for holes, counting one junction with scandium, which was then left out of the family": "an error in a change of 0.25 eV, against a bar of 0.09 and 0.17 for predicting no change"}}, "limits": "The atoms are at rest and the interfaces abrupt. Each layer is taken as coherent and uniform, whether or not it could be grown so. This method's gaps are mostly too small, by up to about 0.3 eV in cubic III–V compounds, 0.5 in cubic II–VI ones and 0.9 in ZnO, so it can close a narrow gap that is really open. An alloy's small cell can split its top valence bands without any strain, which lifts its valence edge. The small cell also mixes the valleys, so the conduction edge can lie 0.3 eV above the cell's lowest level, and is then uncertain by about 0.1.", "definition": "A barrier is the step in energy that a carrier meets in passing from the first layer into the second, as the mean of the superlattice's two interfaces. For electrons it is the second layer's conduction edge less the first's, and for holes the first layer's valence edge less the second's.", "barriers_eV": {"HSE06": {"electrons": 0.223, "holes": 0.11}, "HSE06 with spin–orbit coupling": {"electrons": 0.223, "holes": 0.11}}, "alignment_as_calculated": "of type I, with both carriers in the first layer, though its smaller barrier is near enough to zero for the method's error to change the type", "first_layer": {"material": "Al0.875Ga0.125N", "cell": "one special quasirandom structure of 32 atoms", "unstrained_a_by_Vegards_law_A": 3.112, "mean_strain_in_plane_percent": 0.22, "strain_along_growth_axis_percent": -0.14, "mean_tensile_stress_in_plane_GPa": 0.8, "mean_bond_lengths_A": {"Al–N": 1.891, "Ga–N": 1.942}, "band_gap_eV": {"HSE06": 5.25, "HSE06 with spin–orbit coupling": 5.249}, "HSE06_valleys_above_conduction_edge_eV": {"Γ": [0.0], "U": [0.91, 0.9, 0.91], "K": [1.08], "M": [1.75, 1.74, 1.75]}, "r2SCAN_splitting_of_top_two_valence_bands_by_strain_and_the_cells_low_symmetry_eV": 0.096, "structure_before_relaxing": {"cell_A": [[10.02, 0.0, 0.0], [0.0, 6.234, 0.0], [0.0, -3.117, 5.383]], "symbols": ["Al", "N", "Al", "N", "Al", "N", "Al", "N", "Al", "N", "Al", "N", "Al", "N", "Al", "N", "Al", "N", "Al", "N", "Al", "N", "Al", "N", "Al", "N", "Ga", "N", "Ga", "N", "Al", "N"], "positions_A": [[1.252, -0.0, 1.794], [3.131, -0.0, 1.794], [3.758, 1.558, 0.897], [0.626, 1.558, 0.897], [1.252, -1.558, 4.486], [3.131, -1.558, 4.486], [3.758, -0.0, 3.589], [0.626, -0.0, 3.589], [1.252, 3.117, 1.794], [3.131, 3.117, 1.794], [3.758, 4.676, 0.897], [0.626, 4.676, 0.897], [1.252, 1.558, 4.486], [3.131, 1.558, 4.486], [3.758, 3.117, 3.589], [0.626, 3.117, 3.589], [6.262, -0.0, 1.794], [8.141, -0.0, 1.794], [8.768, 1.558, 0.897], [5.636, 1.558, 0.897], [6.262, -1.558, 4.486], [8.141, -1.558, 4.486], [8.768, -0.0, 3.589], [5.636, -0.0, 3.589], [6.262, 3.117, 1.794], [8.141, 3.117, 1.794], [8.768, 4.676, 0.897], [5.636, 4.676, 0.897], [6.262, 1.558, 4.486], [8.141, 1.558, 4.486], [8.768, 3.117, 3.589], [5.636, 3.117, 3.589]]}, "structure_after_relaxing": {"cell_A": [[10.02, 0.0, 0.0], [0.0, 6.234, 0.0], [0.0, -3.117, 5.382]], "symbols": ["Al", "N", "Al", "N", "Al", "N", "Al", "N", "Al", "N", "Al", "N", "Al", "N", "Al", "N", "Al", "N", "Al", "N", "Al", "N", "Al", "N", "Al", "N", "Ga", "N", "Ga", "N", "Al", "N"], "positions_A": [[1.251, 0.008, 1.796], [3.146, 0.006, 1.792], [3.743, 1.558, 0.895], [0.637, 1.558, 0.899], [1.238, -1.558, 4.486], [3.136, -1.558, 4.487], [3.732, -0.004, 3.588], [0.646, -0.002, 3.587], [1.251, 3.109, 1.796], [3.146, 3.111, 1.792], [3.729, 4.676, 0.9], [0.708, 4.676, 0.901], [1.248, 1.558, 4.477], [3.15, 1.558, 4.48], [3.732, 3.121, 3.588], [0.646, 3.119, 3.587], [6.237, 0.003, 1.795], [8.135, 0.034, 1.813], [8.752, 1.558, 0.898], [5.646, 1.558, 0.895], [6.248, -1.558, 4.486], [8.158, -1.558, 4.483], [8.765, -0.007, 3.586], [5.625, -0.038, 3.572], [6.237, 3.114, 1.795], [8.135, 3.083, 1.813], [8.773, 4.675, 0.906], [5.629, 4.676, 0.938], [6.242, 1.559, 4.482], [8.195, 1.558, 4.446], [8.765, 3.124, 3.586], [5.625, 3.155, 3.572]]}}, "second_layer": {"material": "AlN", "cell": "four atoms", "unstrained_a_by_Vegards_law_A": 3.102, "mean_strain_in_plane_percent": 0.64, "strain_along_growth_axis_percent": -0.36, "mean_tensile_stress_in_plane_GPa": 2.8, "mean_bond_lengths_A": {"Al–N": 1.894}, "band_gap_eV": {"HSE06": 5.583, "HSE06 with spin–orbit coupling": 5.583}, "HSE06_valleys_above_conduction_edge_eV": {"Γ": [0.0], "U": [0.71, 0.69, 0.71], "K": [0.76], "M": [1.58, 1.52, 1.58]}, "r2SCAN_splitting_of_top_two_valence_bands_eV": 0.132, "structure_before_relaxing": {"cell_A": [[5.01, 0.0, 0.0], [0.0, 3.117, 0.0], [0.0, -1.558, 2.676]], "symbols": ["Al", "N", "Al", "N"], "positions_A": [[1.252, -0.0, 1.784], [3.131, -0.0, 1.784], [3.758, 1.558, 0.892], [0.626, 1.558, 0.892]]}, "structure_after_relaxing": {"cell_A": [[5.01, 0.0, 0.0], [0.0, 3.117, 0.0], [0.0, -1.558, 2.677]], "symbols": ["Al", "N", "Al", "N"], "positions_A": [[1.239, 0.0, 1.783], [3.145, -0.0, 1.78], [3.744, 1.558, 0.893], [0.64, 1.558, 0.897]]}}, "superlattice_before_relaxing": {"cell_A": [[10.02, 0.0, 0.0], [0.0, 6.234, 0.0], [0.0, 0.0, 21.472]], "symbols": ["Al", "N", "Al", "N", "Al", "N", "Al", "N", "Al", "N", "Al", "N", "Al", "N", "Al", "N", "Al", "N", "Al", "N", "Al", "N", "Al", "N", "Al", "N", "Ga", "N", "Ga", "N", "Al", "N", "Al", "N", "Al", "N", "Al", "N", "Al", "N", "Al", "N", "Al", "N", "Al", "N", "Al", "N", "Al", "N", "Al", "N", "Al", "N", "Al", "N", "Al", "N", "Ga", "N", "Ga", "N", "Al", "N", "Al", "N", "Al", "N", "Al", "N", "Al", "N", "Al", "N", "Al", "N", "Al", "N", "Al", "N", "Al", "N", "Al", "N", "Al", "N", "Al", "N", "Al", "N", "Al", "N", "Al", "N", "Al", "N", "Al", "N", "Al", "N", "Al", "N", "Al", "N", "Al", "N", "Al", "N", "Al", "N", "Al", "N", "Al", "N", "Al", "N", "Al", "N", "Al", "N", "Al", "N", "Al", "N", "Al", "N", "Al", "N"], "positions_A": [[1.251, 0.008, 1.796], [3.146, 0.006, 1.792], [3.743, 1.558, 0.895], [0.637, 1.558, 0.899], [1.238, 4.676, 4.486], [3.136, 4.676, 4.487], [3.732, 6.23, 3.588], [0.646, 6.232, 3.587], [1.251, 3.109, 1.796], [3.146, 3.111, 1.792], [3.729, 4.676, 0.9], [0.708, 4.676, 0.901], [1.248, 1.558, 4.477], [3.15, 1.558, 4.48], [3.732, 3.121, 3.588], [0.646, 3.119, 3.587], [6.237, 0.003, 1.795], [8.135, 0.034, 1.813], [8.752, 1.558, 0.898], [5.646, 1.558, 0.895], [6.248, 4.676, 4.486], [8.158, 4.676, 4.483], [8.765, 6.227, 3.586], [5.625, 6.196, 3.572], [6.237, 3.114, 1.795], [8.135, 3.083, 1.813], [8.773, 4.675, 0.906], [5.629, 4.676, 0.938], [6.242, 1.559, 4.482], [8.195, 1.558, 4.446], [8.765, 3.124, 3.586], [5.625, 3.155, 3.572], [1.251, 3.125, 7.178], [3.146, 3.123, 7.175], [3.743, 4.676, 6.278], [0.637, 4.676, 6.281], [1.238, 1.558, 9.869], [3.136, 1.558, 9.869], [3.732, 3.113, 8.97], [0.646, 3.115, 8.97], [1.251, 6.226, 7.178], [3.146, 6.228, 7.175], [3.729, 1.558, 6.283], [0.708, 1.558, 6.283], [1.248, 4.676, 9.86], [3.15, 4.676, 9.863], [3.732, 0.004, 8.97], [0.646, 0.002, 8.97], [6.237, 3.12, 7.177], [8.135, 3.151, 7.196], [8.752, 4.676, 6.28], [5.646, 4.676, 6.278], [6.248, 1.558, 9.868], [8.158, 1.558, 9.866], [8.765, 3.11, 8.968], [5.625, 3.079, 8.954], [6.237, 6.231, 7.177], [8.135, 6.2, 7.196], [8.773, 1.558, 6.289], [5.629, 1.558, 6.32], [6.242, 4.676, 9.864], [8.195, 4.676, 9.828], [8.765, 0.007, 8.968], [5.625, 0.038, 8.954], [1.239, -0.0, 12.548], [3.145, -0.0, 12.545], [3.744, 1.558, 11.658], [0.64, 1.558, 11.662], [1.239, 4.676, 15.225], [3.145, 4.676, 15.222], [3.744, -0.0, 14.335], [0.64, -0.0, 14.339], [1.239, 3.117, 17.902], [3.145, 3.117, 17.898], [3.744, 4.676, 17.012], [0.64, 4.676, 17.016], [1.239, 1.558, 20.579], [3.145, 1.558, 20.575], [3.744, 3.117, 19.689], [0.64, 3.117, 19.692], [1.239, 3.117, 12.548], [3.145, 3.117, 12.545], [3.744, 4.676, 11.658], [0.64, 4.676, 11.662], [1.239, 1.558, 15.225], [3.145, 1.558, 15.222], [3.744, 3.117, 14.335], [0.64, 3.117, 14.339], [1.239, -0.0, 17.902], [3.145, -0.0, 17.898], [3.744, 1.558, 17.012], [0.64, 1.558, 17.016], [1.239, 4.676, 20.579], [3.145, 4.676, 20.575], [3.744, -0.0, 19.689], [0.64, -0.0, 19.692], [6.249, -0.0, 12.548], [8.155, -0.0, 12.545], [8.754, 1.558, 11.658], [5.65, 1.558, 11.662], [6.249, 4.676, 15.225], [8.155, 4.676, 15.222], [8.754, -0.0, 14.335], [5.65, -0.0, 14.339], [6.249, 3.117, 17.902], [8.155, 3.117, 17.898], [8.754, 4.676, 17.012], [5.65, 4.676, 17.016], [6.249, 1.558, 20.579], [8.155, 1.558, 20.575], [8.754, 3.117, 19.689], [5.65, 3.117, 19.692], [6.249, 3.117, 12.548], [8.155, 3.117, 12.545], [8.754, 4.676, 11.658], [5.65, 4.676, 11.662], [6.249, 1.558, 15.225], [8.155, 1.558, 15.222], [8.754, 3.117, 14.335], [5.65, 3.117, 14.339], [6.249, -0.0, 17.902], [8.155, -0.0, 17.898], [8.754, 1.558, 17.012], [5.65, 1.558, 17.016], [6.249, 4.676, 20.579], [8.155, 4.676, 20.575], [8.754, -0.0, 19.689], [5.65, -0.0, 19.692]]}, "superlattice_after_relaxing": {"cell_A": [[10.02, 0.0, 0.0], [0.0, 6.234, 0.0], [0.0, 0.0, 21.472]], "symbols": ["Al", "N", "Al", "N", "Al", "N", "Al", "N", "Al", "N", "Al", "N", "Al", "N", "Al", "N", "Al", "N", "Al", "N", "Al", "N", "Al", "N", "Al", "N", "Ga", "N", "Ga", "N", "Al", "N", "Al", "N", "Al", "N", "Al", "N", "Al", "N", "Al", "N", "Al", "N", "Al", "N", "Al", "N", "Al", "N", "Al", "N", "Al", "N", "Al", "N", "Al", "N", "Ga", "N", "Ga", "N", "Al", "N", "Al", "N", "Al", "N", "Al", "N", "Al", "N", "Al", "N", "Al", "N", "Al", "N", "Al", "N", "Al", "N", "Al", "N", "Al", "N", "Al", "N", "Al", "N", "Al", "N", "Al", "N", "Al", "N", "Al", "N", "Al", "N", "Al", "N", "Al", "N", "Al", "N", "Al", "N", "Al", "N", "Al", "N", "Al", "N", "Al", "N", "Al", "N", "Al", "N", "Al", "N", "Al", "N", "Al", "N", "Al", "N"], "positions_A": [[1.25, 0.005, 1.798], [3.148, 0.002, 1.793], [3.744, 1.558, 0.902], [0.638, 1.559, 0.907], [1.239, 4.676, 4.488], [3.136, 4.675, 4.487], [3.734, 6.229, 3.589], [0.648, 6.232, 3.589], [1.25, 3.112, 1.798], [3.148, 3.115, 1.793], [3.742, 4.675, 0.9], [0.698, 4.676, 0.903], [1.25, 1.559, 4.478], [3.152, 1.558, 4.48], [3.734, 3.122, 3.589], [0.648, 3.12, 3.589], [6.237, -0.002, 1.788], [8.135, 0.034, 1.815], [8.753, 1.558, 0.903], [5.644, 1.559, 0.9], [6.25, 4.676, 4.485], [8.159, 4.675, 4.485], [8.766, 6.227, 3.587], [5.626, 6.193, 3.566], [6.237, 3.119, 1.788], [8.135, 3.083, 1.815], [8.759, 4.675, 0.895], [5.649, 4.676, 0.891], [6.244, 1.559, 4.477], [8.197, 1.558, 4.448], [8.766, 3.124, 3.587], [5.626, 3.158, 3.566], [1.253, 3.125, 7.177], [3.149, 3.123, 7.173], [3.746, 4.675, 6.276], [0.638, 4.676, 6.282], [1.24, 1.559, 9.861], [3.138, 1.558, 9.862], [3.734, 3.115, 8.969], [0.648, 3.115, 8.967], [1.253, 6.226, 7.177], [3.149, 6.228, 7.173], [3.733, 1.558, 6.282], [0.71, 1.559, 6.284], [1.238, 4.676, 9.863], [3.143, 4.675, 9.863], [3.734, 0.002, 8.969], [0.648, 0.002, 8.967], [6.239, 3.121, 7.177], [8.137, 3.154, 7.201], [8.754, 4.675, 6.281], [5.648, 4.676, 6.276], [6.25, 1.559, 9.864], [8.157, 1.558, 9.86], [8.766, 3.116, 8.975], [5.629, 3.084, 8.955], [6.239, 6.23, 7.177], [8.137, 6.197, 7.201], [8.774, 1.558, 6.294], [5.633, 1.559, 6.319], [6.257, 4.676, 9.871], [8.217, 4.675, 9.873], [8.766, 0.001, 8.975], [5.629, 0.033, 8.955], [1.239, 0.003, 12.546], [3.141, 0.004, 12.544], [3.743, 1.558, 11.652], [0.637, 1.559, 11.654], [1.237, 4.676, 15.224], [3.143, 4.675, 15.222], [3.742, 0.001, 14.334], [0.638, 0.001, 14.337], [1.237, 3.117, 17.903], [3.142, 3.117, 17.9], [3.742, 4.675, 17.013], [0.638, 4.676, 17.016], [1.237, 1.559, 20.587], [3.141, 1.558, 20.582], [3.742, 3.114, 19.691], [0.638, 3.117, 19.696], [1.239, 3.114, 12.546], [3.141, 3.113, 12.544], [3.732, 4.675, 11.659], [0.648, 4.676, 11.661], [1.238, 1.559, 15.225], [3.142, 1.558, 15.223], [3.742, 3.116, 14.334], [0.638, 3.116, 14.337], [1.237, 0.0, 17.903], [3.142, 0.0, 17.9], [3.741, 1.558, 17.013], [0.638, 1.559, 17.015], [1.249, 4.676, 20.576], [3.151, 4.675, 20.576], [3.742, 0.003, 19.691], [0.638, 0.0, 19.696], [6.248, 0.005, 12.556], [8.154, 0.0, 12.543], [8.752, 1.558, 11.653], [5.651, 1.559, 11.657], [6.247, 4.676, 15.226], [8.153, 4.675, 15.22], [8.753, 0.001, 14.334], [5.647, 0.003, 14.344], [6.247, 3.116, 17.902], [8.153, 3.114, 17.893], [8.752, 4.675, 17.011], [5.648, 4.676, 17.017], [6.246, 1.559, 20.583], [8.155, 1.558, 20.581], [8.753, 3.112, 19.682], [5.645, 3.113, 19.691], [6.248, 3.112, 12.556], [8.154, 3.117, 12.544], [8.766, 4.675, 11.667], [5.63, 4.676, 11.709], [6.247, 1.559, 15.23], [8.153, 1.558, 15.219], [8.753, 3.116, 14.334], [5.647, 3.114, 14.344], [6.247, 0.001, 17.902], [8.153, 0.003, 17.893], [8.753, 1.558, 17.007], [5.646, 1.559, 17.017], [6.237, 4.676, 20.572], [8.135, 4.675, 20.529], [8.753, 0.005, 19.682], [5.645, 0.004, 19.691]]}, "run_times": ["r²SCAN+rVV10 relaxation of a strained layer in VASP, 2 runs (4 to 32 atoms): 91 to 786 s each on 16 vCPUs (Intel Xeon).", "r²SCAN and HSE06 levels of a strained layer in VASP, 2 runs (4 to 32 atoms): 73 to 1,128 s each on 16 vCPUs (AMD EPYC, Intel Xeon).", "r²SCAN levels of a strained layer, without and with spin–orbit coupling, in VASP, 2 runs (4 to 32 atoms): 32 to 412 s each on 16 vCPUs (AMD EPYC, Intel Xeon).", "r²SCAN relaxation of the superlattice in VASP (128 atoms): 1,034 s on 60 vCPUs (Intel Xeon)."]}